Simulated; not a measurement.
{"formula": "SnTaNbO6", "space_group": "P-31c", "property": "orbital make-up of the electronic states", "method": {"name": "r²SCAN, with Löwdin's projections of the states", "program": "our DFT code", "known_error": "In our tests on 61 crystals, our DFT code and VASP agreed within 0.05 eV on a centre and 1 point on a share nine times in ten, but another choice of orbitals often changes a share by 10 to 60% of itself, and typically moves a centre by 0.1 eV, or by 0.3 for an early metal's d and 0.7 for a metal's p."}, "notes": ["Our DFT code projects the states on free atoms' orbitals, made orthogonal by Löwdin's method, and our own script averages over energy, so counts and shares are approximate.", "A shell's centre is the mean energy of the middle 80% of its filled states, over all its element's atoms, and its marks are the means around their 10% and 90% points. Its count includes its share of the bonds, so a formally empty shell has one too.", "What a shell has below the lowest energy that is counted, as in the 2s bands of N, O and F, is left out, so its count can be short.", "Energies are from the valence-band top, and states are counted down to −12 eV, or −17 for Sn 5s. A shell may have gaps between its marks, so its centre is a mean and needn't be a level. Weight in a distant band can pull a mark far out, and the centre too.", "The shares of the highest filled and the lowest empty state are means over any states that are degenerate with them. Those within 0.3 eV can differ, since a flatter band nearby can outweigh that state.", "The rest of the states lies in shells that aren't named, such as most elements' outer s, or in no orbital, as between the atoms. Most metals' empty p shells aren't projected on, so their neighbours' counts and shares take in part of that weight.", "These states are calculated without spin–orbit coupling, which would split Sn 5p and Ta 5d.", "The remaining notes are on the crystal's structure and ground state.", "The gap in r²SCAN is typically 20 to 30% too narrow, by our tests."], "structure": {"cell": {"a": 5.313, "c": 10.316}, "sites": [["Sn", "2b", 0, 0, 0], ["Ta", "2c", "1/3", "2/3", 0.25], ["Nb", "2d", "2/3", "1/3", 0.25], ["O", "12i", 0.0005, 0.3788, 0.1441]], "relaxed_in": "r²SCAN", "starting_structure": "a calculated one from the Alexandria database"}, "values": {"filled_shells": {"Sn 5s": {"electrons_per_atom": 1.9, "centre_eV": -4.44, "lower_mark_eV": -7.9, "upper_mark_eV": -0.9}, "Sn 5p": {"electrons_per_atom": 0.8, "centre_eV": -5.09, "lower_mark_eV": -6.6, "upper_mark_eV": -3.1}, "Ta 5d": {"electrons_per_atom": 2.3, "centre_eV": -5.65, "lower_mark_eV": -6.9, "upper_mark_eV": -3.6}, "Nb 4d": {"electrons_per_atom": 2.5, "centre_eV": -5.67, "lower_mark_eV": -7.0, "upper_mark_eV": -3.4}, "O 2p": {"electrons_per_atom": 4.9, "centre_eV": -4.35, "lower_mark_eV": -6.5, "upper_mark_eV": -2.7}}, "shares_within_0.3_eV_of_the_valence_band_top_percent": {"O 2p": 59, "Sn 5s": 36, "Nb 4d": 1, "the rest": 3}, "shares_within_0.3_eV_of_the_conduction_band_bottom_percent": {"Nb 4d": 54, "O 2p": 15, "Ta 5d": 14, "Sn 5p": 13, "the rest": 3}, "shares_of_the_highest_filled_state_percent": {"O 2p": 61, "Sn 5s": 36, "the rest": 3}, "shares_of_the_lowest_empty_state_percent": {"Nb 4d": 55, "Sn 5p": 19, "Ta 5d": 12, "O 2p": 10, "the rest": 4}}, "ground_state": {"method": "r²SCAN", "program": "our DFT code", "energy_above_hull_meV_per_atom": 96, "magnetic_order": "none"}, "run_times": {"this_property": ["Our DFT code, r²SCAN single point with density of states (18 atoms, 108 k-points, 864-point k-mesh for the density of states): 21 s on 16 vCPUs (AMD EPYC)."]}}